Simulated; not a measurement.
{"formula": "TiFeCo2", "space_group": "P4/mmm", "property": "Bader charges", "method": {"name": "r²SCAN, with Bader's analysis of the density", "program": "our DFT code", "known_error": "In our tests on over 100 crystals, our DFT code's and VASP's mean charges of an element differed by 0.01 e in the median, and by about 0.3 e at most, in perchlorates, where our DFT code's match a calculation with all the electrons."}, "notes": ["A Bader charge is not an oxidation state: in a salt it's usually smaller, and in an alloy it also counts how the atoms share the space.", "Our own script averages the atoms' charges, and gives any maximum of the density on a bond between two like atoms of a non-metal or metalloid to those atoms.", "Electrons between the atoms, as in an electride, count as an atom's unless the density has a maximum there.", "The remaining notes are on the crystal's structure and ground state.", "r²SCAN puts the magnetic metals Cr, Fe and Co too low in energy beside many of their compounds, so one that has been made can seem unstable, most of all where that element is among its competing phases.", "r²SCAN can give a metal moments that are too large, or that the real one lacks, and can choose the wrong order."], "values": {"mean_charges_e": {"Ti": 1.34, "Fe": 0.22, "Co": -0.78}, "mean_basin_volumes_Å3": {"Ti": 9.6, "Fe": 11.6, "Co": 14.2}}, "structure": {"cell": {"a": 2.925, "c": 5.797}, "sites": [["Ti", "1a", 0, 0, 0], ["Fe", "1b", 0, 0, 0.5], ["Co", "2h", 0.5, 0.5, 0.2627]], "relaxed_in": "r²SCAN", "starting_structure": "a calculated one from the Alexandria database"}, "ground_state": {"method": "r²SCAN", "program": "our DFT code", "energy_above_hull_meV_per_atom": 13, "magnetic_order": "ferromagnetic"}, "notes_on_the_results": {"notes": ["The remaining notes are on the crystal's structure and ground state.", "Another structure of this formula, one built by analogy with a form of TiMnCo₂, in space group Fm-3m, lies 6 meV per atom below the crystal."]}, "run_times": {"this_property": ["Our DFT code, r²SCAN single point with Bader charges (4 atoms, 4,096 k-points, spin-polarised): 67 s on 4 vCPUs (AMD EPYC)."]}}